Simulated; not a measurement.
{"formula": "PtSc6O12", "space_group": "R-3", "property": "plasma frequency and Fermi velocity", "method": {"name": "r²SCAN", "program": "The DFT code and BoltzTraP2 26.3.1", "known_error": "In our tests on 28 metals, its plasma frequencies missed the measured ones by 13% in the median and were mostly too high, most of all in the magnets Fe and FeSn, at 1.7 and 2.6 times the measured."}, "notes": ["BoltzTraP2 interpolated the bands from 426 irreducible k-points. The sums over the Fermi surface are at 300 K, without spin–orbit coupling. The plasma frequency is Drude's, unscreened. All electrons are taken to have one mean free path λ, which isn't calculated. Correlations that make electrons heavier are left out.", "These are the figures of the magnetic order that is given, and can change much with that order.", "The remaining notes are on the crystal's structure and ground state.", "The ground state's two gaps alone don't show whether spin–orbit coupling has inverted the bands.", "Without a U, r²SCAN can turn an insulating oxide or halide with moments into a metal.", "r²SCAN can give a metal moments that are too large, or that the real one lacks, and can choose the wrong order."], "caution": "Some of these results are doubtful; see the notes after them.", "structure": {"cell": {"a": 9.249, "c": 8.728}, "sites": [["Pt", "3a", 0, 0, 0], ["Sc", "18f", 0.0341, 0.2491, 0.6408], ["O", "18f", 0.0268, 0.1909, 0.8818], ["O", "18f", 0.0256, 0.2174, 0.3954]], "relaxed_in": "r²SCAN", "starting_structure": "a calculated one from the Alexandria database"}, "values": {"plasma_frequency_eV": 0.58, "rms_fermi_velocity_1e5_m_per_s": 0.9, "resistivity_times_mean_free_path_1e-16_ohm_m2": 146, "lowest_plasma_frequency_eV": 0.49, "highest_plasma_frequency_eV": 0.72, "resistivity_times_mean_free_path_along_best_axis_1e-16_ohm_m2": 98.8, "resistivity_times_mean_free_path_along_worst_axis_1e-16_ohm_m2": 191, "spin_polarisation_of_current_percent": -100}, "ground_state": {"method": "r²SCAN", "program": "dft", "energy_above_hull_meV_per_atom": 73, "magnetic_order": "ferromagnetic"}, "notes_on_the_results": {"notes": ["The plasma frequency is 0.49 eV in the ab plane and 0.72 along c, with a root mean square of 0.58.", "The resistivity times λ is 191 × 10⁻¹⁶ Ω m² in the ab plane and 98.8 along c, with a harmonic mean of 146.", "The mean plasma frequency is 0.00 eV for the majority spin and 0.58 eV for the minority spin, which add in squares. In these sums the two spins have 0.00 and 0.18 states per eV and atom. With one relaxation time, the current's spin polarisation is 100%, in favour of the minority spin.", "In this method it has few carriers, whose number rests on a slight overlap of the bands, so these figures are only rough.", "The remaining notes are on the crystal's structure and ground state.", "The moments vanish in a run with spin–orbit coupling, so the magnetic order that is given may exist only without it."]}, "run_times": {"this_property": ["r²SCAN single point with band energies, 5 runs (19 atoms, 8×8×8 k-mesh, spin-polarised): from 25 s (bands at 59 k-points) to 46 s (bands at 426 k-points) on 16 vCPUs (AMD EPYC), summing to 3.3 min.", "BoltzTraP2, band interpolation and Boltzmann transport, 3 runs (19 atoms, 6 bands): from 4 s (59 irreducible k-points) to 5 s (426 irreducible k-points) on 4 vCPUs (AMD EPYC), summing to 13 s.", "Together these used 54 vCPU-minutes."]}}